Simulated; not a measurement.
{"formula": "Cs6H3Br2Cl", "space_group": "C2/m", "property": "band gap", "method": {"name": "HSE06, without phonons or spin–orbit coupling, but for the values that name the coupling", "program": "dft"}, "notes": ["Coordinates of k are in the reciprocal axes of the conventional cell."], "values": {"band_gap_eV": 4.09, "gap_type": "indirect", "valence_top_at": "zone-boundary point k = (0.5, 0.5, −0.5)", "conduction_bottom_at": "zone-boundary point k = (1, 0, −0.5)", "least_direct_gap_eV": 4.16, "least_direct_gap_at": "zone-boundary point k = (1, 0, −0.5)", "band_gap_with_spin_orbit_eV": 4.09}, "structure": {"cell": {"a": 20.791, "b": 4.737, "c": 9.558, "beta": 103.92}, "sites": [["Cs", "4i", 0.1578, 0, 0.1057], ["Cs", "4i", 0.1717, 0, 0.5609], ["Cs", "4i", 0.4919, 0, 0.7593], ["H", "2a", 0, 0, 0], ["H", "4i", 0.3331, 0, 0.664], ["Br", "4i", 0.3332, 0, 0.1659], ["Cl", "2c", 0, 0, 0.5]], "relaxed_in": "r²SCAN+rVV10", "starting_structure": "a calculated one from the Alexandria database"}, "ground_state": {"method": "r²SCAN+rVV10", "program": "dft", "energy_above_hull_meV_per_atom": 38, "band_gap_eV": 3.38, "magnetic_order": "none"}, "notes_on_the_results": {"notes": ["Spin–orbit coupling doesn't change the gap in r²SCAN on this structure, and so is taken not to change HSE06's."], "on_the_method": {"known_error": "In our tests on ten ionic halides to which it gave 4 to 6 eV, HSE06 was 1.1 to 2.6 eV narrower than the measured band gap."}}, "run_times": {"this_property": ["HSE06 single point with band energies (12 atoms, 15 k-points, bands at 8 k-points): 21 s on 16 vCPUs (Intel Xeon).", "r²SCAN single point, 2 runs (12 atoms): 17 s (24 k-points) and 19 s (96 k-points) on 4 vCPUs (Intel Xeon).", "r²SCAN single point with band energies, 2 runs (12 atoms, 24 k-points): 5 s (bands at 75 k-points) and 10 s (bands at 59 k-points) on 16 vCPUs.", "r²SCAN+SOC single point with band energies (12 atoms, 24 k-points, with a search for the band edges over many further k-points): 7 s on 16 vCPUs (AMD EPYC).", "Together these used 14 vCPU-minutes.", "Of these, the runs added for a study of the band edges with spin–orbit coupling (methods run: r²SCAN, r²SCAN+SOC) used 8.3 vCPU-minutes.", "A calculation may also rest on runs that weren't added for it."]}}